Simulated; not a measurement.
{"formula": "Mg2HgCdS4", "space_group": "I-42m", "property": "point defect", "of": {"defect": "N on S's site"}, "method": {"name": "HSE06 supercell at one k-point, with the atoms held where r²SCAN left them after a search in PBEsol, and corrected for its size", "program": "VASP 6.6.1, with our DFT code for the band gap and the permittivities, and pydefect 0.10.1 for the correction"}, "notes": ["Charges from +3 to −1 were calculated, in a supercell of 48 atoms whose images lie 10.8 Å apart. There, at one mean-value k-point, away from Γ, VASP relaxed 20 defect structures with PBEsol, and then, with r²SCAN, the best at each charge that the defect held. A relaxation stops, often at its first step in the second functional, once it is predicted to gain under 4 meV more in the first or 8 meV in the second, and that gain is counted. One that runs out of steps may have up to 50 meV left. The size correction (after Kumagai and Oba) uses a static permittivity of 8.8 to 9.6 by axis.", "VASP then ran HSE06 on six of the defect's structures and on the perfect cell, with the atoms held. Those are the states that were stable in r²SCAN or might become so, and the hybrid hasn't tested any other charge. The valence-band top is the perfect cell's highest level, moved by r²SCAN's step from its k-point to the true top, and the gap of 2.6 eV is HSE06's by our DFT code. These values leave out spin–orbit coupling, which hardly changes the ground state's gap.", "Only the nearest neighbours are listed, so longer bonds may be left out.", "The remaining notes are on the crystal's structure and ground state.", "The gap in r²SCAN is typically 20 to 30% too narrow, by our tests."], "caution": "Some of these results are doubtful; see the notes after them.", "structure": {"cell": {"a": 5.799, "c": 11.475}, "sites": [["Mg", "4d", 0, 0.5, 0.25], ["Hg", "2a", 0, 0, 0], ["Cd", "2b", 0, 0, 0.5], ["S", "8i", 0.2479, 0.2479, 0.3673]], "relaxed_in": "r²SCAN", "starting_structure": "a calculated one from the Alexandria database"}, "values": {"host_band_gap_eV": 2.58, "stable_charges": [3, 1, -1], "further_charges_may_be_stable": true, "transition_levels": [{"charges": "+3/+1", "above_valence_band_eV": 0.52, "below_conduction_band_eV": 2.06}, {"charges": "+1/-1", "above_valence_band_eV": 0.9, "below_conduction_band_eV": 1.68}]}, "ground_state": {"method": "r²SCAN", "program": "our DFT code", "energy_above_hull_meV_per_atom": 27, "magnetic_order": "none"}, "notes_on_the_results": {"notes": ["As the Fermi level rises through the gap, the defect's charge goes from +3 to +1, then −1. (+3/+1) lies 0.52 eV above the valence-band top and 2.06 eV below the conduction-band bottom. It takes more than one electron at once, but there the charge +2 lies 0.04 eV higher, so near that a negative U isn't shown. (+1/−1) lies 0.90 eV above the valence-band top and 1.68 eV below the conduction-band bottom. It takes more than one electron at once (negative U), and there the charge 0 lies 0.32 eV higher.", "Counting from the valence-band top, the study from r²SCAN's energies, in the same gap, has (+3/+2) at 0.40 eV; (+2/+1) at 0.44 eV; (+1/−1) at 0.76 eV.", "At a charge of −1, it has 2 Mg at 2.03 Å, 1 Hg at 2.18 Å and 1 Cd at 2.19 Å, where S had 2 Mg at 2.45 Å, 1 Cd at 2.54 Å and 1 Hg at 2.57 Å. At a charge of +1, it has 1 S at 1.78 Å, 2 Mg at 2.08 to 2.11 Å and 1 Hg at 2.27 Å, where S had 2 Mg at 2.45 Å, 1 Cd at 2.54 Å and 1 Hg at 2.57 Å (of which 1 Cd is now 4.27 Å away), and lies 1.2 Å off the site, and one S atom has moved 1.1 Å towards the defect's site. At a charge of +3, it has 1 S at 1.66 Å, 2 Mg at 2.07 to 2.15 Å and 1 Hg at 2.39 Å, where S had 2 Mg at 2.45 Å, 1 Cd at 2.54 Å and 1 Hg at 2.57 Å (of which 1 Cd is now 4.30 Å away), and lies 1.1 Å off the site, and one S atom has moved 1.8 Å towards the defect's site, and two S have formed a bond of 2.13 Å.", "HSE06 often makes so wide a gap too narrow, by a few tenths of an eV or, in the widest, by over 2 eV, so levels may lie further from one edge or both than is given, and one just inside the true gap may be missed."], "on_the_method": {"known_error": "Only two deep acceptors' levels were checked, which were 0.06 and 0.13 eV deeper than measured."}}, "run_times": {"this_property": ["Our DFT code, r²SCAN single point (8 atoms, 75 k-points): 7 s on 4 vCPUs (AMD EPYC).", "Our DFT code, HSE06 single point with band energies (8 atoms, 75 k-points, bands at 1 k-point): 42 s on 16 vCPUs (AMD EPYC).", "Our DFT code, r²SCAN single point with band energies (8 atoms, 5×5×5 k-mesh, bands at 4 k-points): 7 s on 4 vCPUs (AMD EPYC).", "Our DFT code, r²SCAN DFPT Γ-point phonons, permittivity and Born charges with their ground state (8 atoms, 75 k-points, further k-points of its own for the field's response): 22 s on 16 vCPUs (AMD EPYC).", "pydefect, finite-size charge corrections, 34 runs: 2 to 5 s each on 4 vCPUs (AMD EPYC), summing to 1.9 min.", "Its runs, timed or not, include those on the perfect crystal, and the semilocal search for the defect's structures."]}}